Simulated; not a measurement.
{"formula": "In2GeSe", "space_group": "I-42d", "property": "point defect", "of": {"defect": "Mg on In's site"}, "method": {"name": "HSE06 supercell at one k-point, with the atoms held where r²SCAN+rVV10 left them after a search in PBEsol, and corrected for its size", "program": "VASP 6.6.1, with our DFT code for the band gap and the permittivities, our DFT code for the step to the valence-band top, and pydefect 0.10.1 for the correction", "known_error": "Only two deep acceptors' levels were checked, which were 0.06 and 0.13 eV deeper than measured. Any check of this hybrid's levels against measurement, here or in the notes, used r²SCAN's step from the supercell's highest filled level to the valence-band top. None was repeated with the hybrid's own step, which is used here. That step is calculated in our DFT code, and is taken to be the same in VASP."}, "notes": ["Charges from +1 to −1 were calculated, in a supercell of 48 atoms whose images lie 11.5 Å apart. There, at one mean-value k-point, away from Γ, VASP relaxed eight defect structures with PBEsol, and then, with r²SCAN+rVV10, the best at each charge that the defect held. A relaxation stops, often at its first step in the second functional, once it is predicted to gain under 4 meV more in the first or 8 meV in the second, and that gain is counted. One that runs out of steps may have up to 50 meV left. The size correction (after Kumagai and Oba) uses a static permittivity of 15.5 to 17.1 by axis, from our DFT code's perturbation theory with r²SCAN. That functional gives this crystal a direct gap of only 0.24 eV, so the permittivity is a rough one, from a coarse k-mesh that avoids the points of high symmetry.", "Only the nearest neighbours are listed, so longer bonds may be left out."], "caution": "Some of these results are doubtful; see the notes after them.", "structure": {"cell": {"a": 6.122, "c": 12.458}, "sites": [["In", "8d", 0.2283, 0.25, 0.125], ["Ge", "4a", 0, 0, 0], ["Se", "4b", 0, 0, 0.5]], "relaxed_in": "r²SCAN+rVV10", "starting_structure": "a calculated one from the Alexandria database"}, "values": {"host_band_gap_eV": 0.49, "stable_charges": [0, -1], "transition_levels": [{"charges": "0/-1", "above_valence_band_eV": null, "below_conduction_band_eV": null}]}, "ground_state": {"method": "r²SCAN+rVV10", "program": "our DFT code", "energy_above_hull_meV_per_atom": 15, "magnetic_order": "none"}, "notes_on_the_results": {"notes": ["VASP then ran HSE06 on three of the defect's structures and on the perfect cell, with the atoms held. Those are the states that were stable in r²SCAN or might become so, and the hybrid hasn't tested any other charge. The valence-band top is the perfect cell's highest level, moved by HSE06's own step from its k-point to the true top, and the gap of 0.5 eV is HSE06's by our DFT code. The step from the perfect cell's highest filled level to the valence-band top is 0.14 eV, by two HSE06 runs in our DFT code on r²SCAN+rVV10's structures: the perfect supercell at its one k-point, and the crystal's own cell on a k-mesh. Having only one k-point shifts that level, usually downwards through the exact exchange, and counting the step from it cancels that error.", "A carrier is widely spread in the hybrid. In so small a cell its exchange with itself and the size correction then make its level too deep, so that isn't settled. In our tests such acceptors came out 0.15 to 0.35 eV deeper than measured.", "As the Fermi level rises through the gap, the defect's charge goes from 0 to −1. (0/−1) isn't settled, and came out 0.29 eV above the valence-band top and 0.20 eV below the conduction-band bottom. No positive state was found to be stable in the gap (though the crossing (+1/0) lies only 0.03 eV inside the valence band).", "At a charge of −1, it has 2 Ge at 2.58 Å and 2 Se at 2.60 Å, where In had 2 Ge at 2.59 Å and 2 Se at 2.74 Å, and lies 0.4 Å off the site. At a charge of 0, with one unpaired electron and 44% of the atoms' spin on two Ge, it has 2 Se at 2.58 Å and 2 Ge at 2.61 to 2.68 Å, where In had 2 Ge at 2.59 Å and 2 Se at 2.74 Å, and lies 0.4 Å off the site.", "At a charge of 0 a carrier has a wide orbital, which in so small a cell gains up to 0.09 eV too much by exchange with itself, so it may be bound that much less.", "The remaining notes are on the crystal's structure and ground state.", "In r²SCAN+rVV10, a gap as narrow as this crystal's is often half the real one, or less."]}, "run_times": {"this_property": ["Our DFT code, r²SCAN single point, 2 runs (8 atoms): 6 s (36 k-points) and 12 s (200 k-points) on 4 vCPUs (AMD EPYC).", "Our DFT code, r²SCAN single point with band energies, 4 runs (8 atoms): from 7 s (75 k-points, bands at 4 k-points) to 19 s (5×5×5 k-mesh, bands at 70 k-points) on 4 vCPUs, summing to 47 s.", "Our DFT code, HSE06 single point with band energies, 2 runs (8 atoms, 75 k-points): 56 s (bands at 1 k-point) and 68 s (bands at 3 k-points) on 16 vCPUs (AMD EPYC).", "Our DFT code, r²SCAN DFPT permittivity and Born charges with their ground state (8 atoms, 32 k-points): 7.5 min on 4 vCPUs (Intel Xeon 6975P-C).", "Our DFT code, r²SCAN DFPT Γ-point phonons with their ground state (8 atoms, 32 k-points): 12 min on 4 vCPUs (Intel Xeon 6975P-C).", "pydefect, finite-size charge corrections, 10 runs: 2 to 3 s each on 4 vCPUs, summing to 23 s.", "Our DFT code, HSE06 single point of the perfect supercell for the step to the valence-band top (48 atoms, 1 k-point): 14 s on 16 vCPUs (Intel Xeon).", "Our DFT code, HSE06 single point with band edges for the step to the valence-band top (8 atoms, 100 k-points): 40 s on 16 vCPUs (Intel Xeon).", "Its runs, timed or not, include those on the perfect crystal, and the semilocal search for the defect's structures."]}}